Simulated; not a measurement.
{"series": "On δ-ZnCl₂(100), one Zn atom takes 2 of an anionic ligand in exchange for the surface's halide", "what_changes": "the ligand", "about": "These values are gathered from the members' own records, and the series may have further members that aren't given here. A pair of members is compared in the methods that have both. The methods disagree on it if two put it in opposite orders, each by more than any stated margin, and it's otherwise too close to tell if one is within that margin. Signs are counted likewise. A percentage is null where the mean size is within the margin. Agreement between methods doesn't show that they're right.", "quantities": [{"quantity": "the energy to take up the last ligand from its acid, in eV", "methods_and_checks": ["A model of a step in thermal atomic layer etching. Materials and reagents are varied systematically, so this pair needn't be a known or workable etch. Each value is the energy of its equation's right side less the left, so a large positive one is a very unfavourable step. What isn't in square brackets is a gas. Each gas is the one written molecule, though some would condense or form dimers, as those of Al and Ga do strongly. Plane-wave PAW DFT, with no zero-point terms. Learned potentials proposed the structures, r²SCAN+rVV10 converged them, and any other method is a single point on those. RPBE has no dispersion term, so can put a state that dispersion binds, as it does a large adsorbed molecule, far too high. This sort missed our check against the temperatures at which chlorosilanes and TiCl₄ begin to etch fluoride powders, which tests only an order. Over 17 cases, the energy of an atom's whole removal from one flat face in r²SCAN+rVV10 put 28 of 38 like pairs (74%) in the measured order, where the mark was 75% and chance gives 50%. Those cases rest on seven slabs, and no other ligand or sort of surface was tested. With two or more ligands on the atom, one search alone can miss a far lower form. "], "members": [{"member": "CH₃", "note": "[Zn with 1 CH₃] + CH₄ → [Zn with 2 CH₃] + HCl. By a learned potential, the surface with 2 CH₃ on its Zn atom and 2 Cl fewer is metastable by about 0.4 eV.", "r²SCAN+rVV10": 2.22, "HSE06-D3(BJ)": 2.21, "rev-vdW-DF2": 2.09, "RPBE": 2.18, "ωB97M-V": 2.19}, {"member": "C₂H₅", "note": "[Zn with 1 C₂H₅] + C₂H₆ → [Zn with 2 C₂H₅] + HCl. With 2 C₂H₅, a ligand is mainly bonded to a neighbouring Zn atom. By a learned potential, the surface with 2 C₂H₅ on its Zn atom and 2 Cl fewer is metastable by about 0.6 eV.", "r²SCAN+rVV10": 2.22, "HSE06-D3(BJ)": 2.2, "rev-vdW-DF2": 2.03, "RPBE": 2.19, "ωB97M-V": 2.2}, {"member": "HCOO", "note": "[Zn with 1 HCOO] + HCOOH → [Zn with 2 HCOO] + HCl.", "r²SCAN+rVV10": 0.24, "HSE06-D3(BJ)": 0.38, "rev-vdW-DF2": 0.3, "RPBE": 0.51, "ωB97M-V": 0.24}, {"member": "I", "note": "[Zn with 1 I] + HI → [Zn with 2 I] + HCl.", "r²SCAN+rVV10": -0.17, "HSE06-D3(BJ)": -0.3, "rev-vdW-DF2": -0.17, "RPBE": -0.07, "ωB97M-V": -0.19}, {"member": "Me₂amd", "note": "[Zn with 1 Me₂amd] + H(Me₂amd) → [Zn with 2 Me₂amd] + HCl. Me₂amd is N,N'-dimethylacetamidinate.", "r²SCAN+rVV10": 0.77, "HSE06-D3(BJ)": 0.84, "rev-vdW-DF2": 0.74, "RPBE": 1.67, "ωB97M-V": 0.65}, {"member": "NMe₂", "note": "[Zn with 1 NMe₂] + HNMe₂ → [Zn with 2 NMe₂] + HCl. NMe₂ is dimethylamide.", "r²SCAN+rVV10": 0.83, "HSE06-D3(BJ)": 0.93, "rev-vdW-DF2": 0.8, "RPBE": 1.49, "ωB97M-V": 0.8}, {"member": "OCH₃", "note": "[Zn with 1 OCH₃] + CH₃OH → [Zn with 2 OCH₃] + HCl.", "r²SCAN+rVV10": 0.6, "HSE06-D3(BJ)": 0.67, "rev-vdW-DF2": 0.54, "RPBE": 0.7, "ωB97M-V": 0.56}, {"member": "OH", "note": "[Zn with 1 OH] + H₂O → [Zn with 2 OH] + HCl. With 1 OH, 1 OH lies under the surface, and no way there was calculated. So that state's energy isn't that of binding on top. With 2 OH, 1 OH lies under the surface, and no way there was calculated. So that state's energy isn't that of binding on top.", "r²SCAN+rVV10": 0.46, "HSE06-D3(BJ)": 0.55, "rev-vdW-DF2": 0.45, "RPBE": 0.38, "ωB97M-V": 0.48}, {"member": "acac", "note": "[Zn with 1 acac] + Hacac → [Zn with 2 acac] + HCl. acac is acetylacetonate.", "r²SCAN+rVV10": 0.59, "HSE06-D3(BJ)": 0.75, "rev-vdW-DF2": 0.71, "RPBE": 1.54, "ωB97M-V": 0.49}, {"member": "tfac", "note": "[Zn with 1 tfac] + Htfac → [Zn with 2 tfac] + HCl. tfac is trifluoroacetylacetonate.", "r²SCAN+rVV10": 0.45, "HSE06-D3(BJ)": 0.69, "rev-vdW-DF2": 0.6, "RPBE": 1.5, "ωB97M-V": 0.38}], "agreement": {"margin": 0.03, "all methods but RPBE": {"on_each_member's_sign": {"agree": 10, "disagree": 0}, "on_each_pair's_order": {"agree": 39, "disagree": 3, "too_close_to_tell": 3}}, "all methods": {"on_each_member's_sign": {"agree": 10, "disagree": 0}, "on_each_pair's_order": {"agree": 35, "disagree": 6, "too_close_to_tell": 4}}, "HSE06-D3(BJ) against r²SCAN+rVV10": {"on_each_member's_sign": {"agree": 10, "disagree": 0}, "on_each_pair's_order": {"agree": 41, "disagree": 0, "too_close_to_tell": 4}, "mean_difference": 0.071, "mean_absolute_difference_as_percent_of_the_mean_size": 12.0, "mean_absolute_difference_in_changes_between_members_as_percent_of_their_mean_size": 14.3}, "rev-vdW-DF2 against r²SCAN+rVV10": {"on_each_member's_sign": {"agree": 10, "disagree": 0}, "on_each_pair's_order": {"agree": 40, "disagree": 1, "too_close_to_tell": 4}, "mean_difference": -0.012, "mean_absolute_difference_as_percent_of_the_mean_size": 9.1, "mean_absolute_difference_in_changes_between_members_as_percent_of_their_mean_size": 14.4}, "ωB97M-V against r²SCAN+rVV10": {"on_each_member's_sign": {"agree": 10, "disagree": 0}, "on_each_pair's_order": {"agree": 41, "disagree": 0, "too_close_to_tell": 4}, "mean_difference": -0.041, "mean_absolute_difference_as_percent_of_the_mean_size": 5.3, "mean_absolute_difference_in_changes_between_members_as_percent_of_their_mean_size": 5.9}, "RPBE against r²SCAN+rVV10": {"on_each_member's_sign": {"agree": 10, "disagree": 0}, "on_each_pair's_order": {"agree": 37, "disagree": 4, "too_close_to_tell": 4}, "mean_difference": 0.388, "mean_absolute_difference_as_percent_of_the_mean_size": 48.9, "mean_absolute_difference_in_changes_between_members_as_percent_of_their_mean_size": 61.8}}}, {"quantity": "the energy for the atom to leave with its ligands, in eV", "methods_and_checks": ["A model of a step in thermal atomic layer etching. Materials and reagents are varied systematically, so this pair needn't be a known or workable etch. Each value is the energy of its equation's right side less the left, so a large positive one is a very unfavourable step. What isn't in square brackets is a gas. Each gas is the one written molecule, though some would condense or form dimers, as those of Al and Ga do strongly. Plane-wave PAW DFT, with no zero-point terms. Learned potentials proposed the structures, r²SCAN+rVV10 converged them, and any other method is a single point on those. RPBE has no dispersion term, so can put a state that dispersion binds, as it does a large adsorbed molecule, far too high. This sort missed our check against the temperatures at which chlorosilanes and TiCl₄ begin to etch fluoride powders, which tests only an order. Over 17 cases, the energy of an atom's whole removal from one flat face in r²SCAN+rVV10 put 28 of 38 like pairs (74%) in the measured order, where the mark was 75% and chance gives 50%. Those cases rest on seven slabs, and no other ligand or sort of surface was tested. With two or more ligands on the atom, one search alone can miss a far lower form. "], "members": [{"member": "CH₃", "note": "[Zn with 2 CH₃] → [vacancy] + Zn(CH₃)₂. By a learned potential, the surface with 2 CH₃ on its Zn atom and 2 Cl fewer is metastable by about 0.4 eV. In r²SCAN+rVV10 the vacancy can heal by 0.8 eV.", "r²SCAN+rVV10": 1.28, "HSE06-D3(BJ)": 1.27, "rev-vdW-DF2": 0.93, "RPBE": -0.24, "ωB97M-V": 1.18}, {"member": "C₂H₅", "note": "[Zn with 2 C₂H₅] → [vacancy] + Zn(C₂H₅)₂. With 2 C₂H₅, a ligand is mainly bonded to a neighbouring Zn atom. By a learned potential, the surface with 2 C₂H₅ on its Zn atom and 2 Cl fewer is metastable by about 0.6 eV. In r²SCAN+rVV10 the vacancy can heal by 0.8 eV.", "r²SCAN+rVV10": 1.49, "HSE06-D3(BJ)": 1.52, "rev-vdW-DF2": 1.21, "RPBE": -0.12, "ωB97M-V": 1.42}, {"member": "HCOO", "note": "[Zn with 2 HCOO] → [vacancy] + Zn(HCOO)₂. In r²SCAN+rVV10 the vacancy can heal by 0.8 eV.", "r²SCAN+rVV10": 2.98, "HSE06-D3(BJ)": 2.91, "rev-vdW-DF2": 2.58, "RPBE": 1.28, "ωB97M-V": 2.93}, {"member": "I", "note": "[Zn with 2 I] → [vacancy] + ZnI₂. In r²SCAN+rVV10 the vacancy can heal by 0.8 eV.", "r²SCAN+rVV10": 2.49, "HSE06-D3(BJ)": 2.68, "rev-vdW-DF2": 2.15, "RPBE": 0.9, "ωB97M-V": 2.44}, {"member": "Me₂amd", "note": "[Zn with 2 Me₂amd] → [vacancy] + Zn(Me₂amd)₂. In r²SCAN+rVV10 the vacancy can heal by 0.8 eV.", "r²SCAN+rVV10": 2.77, "HSE06-D3(BJ)": 2.75, "rev-vdW-DF2": 2.47, "RPBE": 0.03, "ωB97M-V": 2.95}, {"member": "NMe₂", "note": "[Zn with 2 NMe₂] → [vacancy] + Zn(NMe₂)₂. In r²SCAN+rVV10 the vacancy can heal by 0.8 eV.", "r²SCAN+rVV10": 3.64, "HSE06-D3(BJ)": 3.61, "rev-vdW-DF2": 3.21, "RPBE": 1.25, "ωB97M-V": 3.74}, {"member": "OCH₃", "note": "[Zn with 2 OCH₃] → [vacancy] + Zn(OCH₃)₂. In r²SCAN+rVV10 the vacancy can heal by 0.8 eV.", "r²SCAN+rVV10": 3.51, "HSE06-D3(BJ)": 3.49, "rev-vdW-DF2": 3.03, "RPBE": 1.77, "ωB97M-V": 3.56}, {"member": "OH", "note": "[Zn with 2 OH] → [vacancy] + Zn(OH)₂. With 2 OH, 1 OH lies under the surface, and no way there was calculated. So that state's energy isn't that of binding on top. In r²SCAN+rVV10 the vacancy can heal by 0.8 eV.", "r²SCAN+rVV10": 3.67, "HSE06-D3(BJ)": 3.63, "rev-vdW-DF2": 3.15, "RPBE": 2.29, "ωB97M-V": 3.62}, {"member": "acac", "note": "[Zn with 2 acac] → [vacancy] + Zn(acac)₂. In r²SCAN+rVV10 the vacancy can heal by 0.8 eV.", "r²SCAN+rVV10": 1.85, "HSE06-D3(BJ)": 1.77, "rev-vdW-DF2": 1.5, "RPBE": -0.7, "ωB97M-V": 1.99}, {"member": "tfac", "note": "[Zn with 2 tfac] → [vacancy] + Zn(tfac)₂. In r²SCAN+rVV10 the vacancy can heal by 0.8 eV.", "r²SCAN+rVV10": 1.84, "HSE06-D3(BJ)": 1.66, "rev-vdW-DF2": 1.46, "RPBE": -0.82, "ωB97M-V": 1.93}], "agreement": {"margin": 0.03, "all methods but RPBE": {"on_each_member's_sign": {"agree": 10, "disagree": 0}, "on_each_pair's_order": {"agree": 42, "disagree": 0, "too_close_to_tell": 3}}, "all methods": {"on_each_member's_sign": {"agree": 5, "disagree": 4, "too_close_to_tell": 1}, "on_each_pair's_order": {"agree": 35, "disagree": 7, "too_close_to_tell": 3}}, "HSE06-D3(BJ) against r²SCAN+rVV10": {"on_each_member's_sign": {"agree": 10, "disagree": 0}, "on_each_pair's_order": {"agree": 43, "disagree": 0, "too_close_to_tell": 2}, "mean_difference": -0.023, "mean_absolute_difference_as_percent_of_the_mean_size": 2.6, "mean_absolute_difference_in_changes_between_members_as_percent_of_their_mean_size": 9.2}, "rev-vdW-DF2 against r²SCAN+rVV10": {"on_each_member's_sign": {"agree": 10, "disagree": 0}, "on_each_pair's_order": {"agree": 43, "disagree": 0, "too_close_to_tell": 2}, "mean_difference": -0.383, "mean_absolute_difference_as_percent_of_the_mean_size": 15.0, "mean_absolute_difference_in_changes_between_members_as_percent_of_their_mean_size": 8.3}, "ωB97M-V against r²SCAN+rVV10": {"on_each_member's_sign": {"agree": 10, "disagree": 0}, "on_each_pair's_order": {"agree": 42, "disagree": 0, "too_close_to_tell": 3}, "mean_difference": 0.024, "mean_absolute_difference_as_percent_of_the_mean_size": 3.4, "mean_absolute_difference_in_changes_between_members_as_percent_of_their_mean_size": 10.8}, "RPBE against r²SCAN+rVV10": {"on_each_member's_sign": {"agree": 5, "disagree": 4, "too_close_to_tell": 1}, "on_each_pair's_order": {"agree": 36, "disagree": 6, "too_close_to_tell": 3}, "mean_difference": -1.99, "mean_absolute_difference_as_percent_of_the_mean_size": 77.9, "mean_absolute_difference_in_changes_between_members_as_percent_of_their_mean_size": 56.4}}}, {"quantity": "the energy of the whole removal from this site, in eV", "methods_and_checks": ["A model of a step in thermal atomic layer etching. Materials and reagents are varied systematically, so this pair needn't be a known or workable etch. Each value is the energy of its equation's right side less the left, so a large positive one is a very unfavourable step. What isn't in square brackets is a gas. Each gas is the one written molecule, though some would condense or form dimers, as those of Al and Ga do strongly. Plane-wave PAW DFT, with no zero-point terms. Learned potentials proposed the structures, r²SCAN+rVV10 converged them, and any other method is a single point on those. RPBE has no dispersion term, so can put a state that dispersion binds, as it does a large adsorbed molecule, far too high. This sort missed our check against the temperatures at which chlorosilanes and TiCl₄ begin to etch fluoride powders, which tests only an order. Over 17 cases, the energy of an atom's whole removal from one flat face in r²SCAN+rVV10 put 28 of 38 like pairs (74%) in the measured order, where the mark was 75% and chance gives 50%. Those cases rest on seven slabs, and no other ligand or sort of surface was tested. With two or more ligands on the atom, one search alone can miss a far lower form. "], "members": [{"member": "CH₃", "note": "[surface] + 2 CH₄ → [vacancy] + Zn(CH₃)₂ + 2 HCl. In r²SCAN+rVV10 the vacancy can heal by 0.8 eV.", "r²SCAN+rVV10": 5.7, "HSE06-D3(BJ)": 5.69, "rev-vdW-DF2": 5.12, "RPBE": 4.09, "ωB97M-V": 5.58}, {"member": "C₂H₅", "note": "[surface] + 2 C₂H₆ → [vacancy] + Zn(C₂H₅)₂ + 2 HCl. In r²SCAN+rVV10 the vacancy can heal by 0.8 eV.", "r²SCAN+rVV10": 5.93, "HSE06-D3(BJ)": 5.94, "rev-vdW-DF2": 5.33, "RPBE": 4.35, "ωB97M-V": 5.84}, {"member": "HCOO", "note": "[surface] + 2 HCOOH → [vacancy] + Zn(HCOO)₂ + 2 HCl. In r²SCAN+rVV10 the vacancy can heal by 0.8 eV.", "r²SCAN+rVV10": 3.38, "HSE06-D3(BJ)": 3.56, "rev-vdW-DF2": 3.09, "RPBE": 2.22, "ωB97M-V": 3.36}, {"member": "I", "note": "[surface] + 2 HI → [vacancy] + ZnI₂ + 2 HCl. In r²SCAN+rVV10 the vacancy can heal by 0.8 eV.", "r²SCAN+rVV10": 2.06, "HSE06-D3(BJ)": 2.02, "rev-vdW-DF2": 1.73, "RPBE": 0.65, "ωB97M-V": 2.0}, {"member": "Me₂amd", "note": "[surface] + 2 H(Me₂amd) → [vacancy] + Zn(Me₂amd)₂ + 2 HCl. In r²SCAN+rVV10 the vacancy can heal by 0.8 eV.", "r²SCAN+rVV10": 3.82, "HSE06-D3(BJ)": 3.93, "rev-vdW-DF2": 3.49, "RPBE": 2.72, "ωB97M-V": 3.85}, {"member": "NMe₂", "note": "[surface] + 2 HNMe₂ → [vacancy] + Zn(NMe₂)₂ + 2 HCl. In r²SCAN+rVV10 the vacancy can heal by 0.8 eV.", "r²SCAN+rVV10": 5.14, "HSE06-D3(BJ)": 5.26, "rev-vdW-DF2": 4.58, "RPBE": 3.75, "ωB97M-V": 5.14}, {"member": "OCH₃", "note": "[surface] + 2 CH₃OH → [vacancy] + Zn(OCH₃)₂ + 2 HCl. In r²SCAN+rVV10 the vacancy can heal by 0.8 eV.", "r²SCAN+rVV10": 4.67, "HSE06-D3(BJ)": 4.84, "rev-vdW-DF2": 4.15, "RPBE": 3.22, "ωB97M-V": 4.7}, {"member": "OH", "note": "[surface] + 2 H₂O → [vacancy] + Zn(OH)₂ + 2 HCl. In r²SCAN+rVV10 the vacancy can heal by 0.8 eV.", "r²SCAN+rVV10": 4.52, "HSE06-D3(BJ)": 4.68, "rev-vdW-DF2": 4.0, "RPBE": 3.02, "ωB97M-V": 4.51}, {"member": "acac", "note": "[surface] + 2 Hacac → [vacancy] + Zn(acac)₂ + 2 HCl. In r²SCAN+rVV10 the vacancy can heal by 0.8 eV.", "r²SCAN+rVV10": 2.8, "HSE06-D3(BJ)": 2.97, "rev-vdW-DF2": 2.64, "RPBE": 1.86, "ωB97M-V": 2.71}, {"member": "tfac", "note": "[surface] + 2 Htfac → [vacancy] + Zn(tfac)₂ + 2 HCl. In r²SCAN+rVV10 the vacancy can heal by 0.8 eV.", "r²SCAN+rVV10": 2.73, "HSE06-D3(BJ)": 2.91, "rev-vdW-DF2": 2.59, "RPBE": 1.82, "ωB97M-V": 2.64}], "agreement": {"margin": 0.03, "all methods but RPBE": {"on_each_member's_sign": {"agree": 10, "disagree": 0}, "on_each_pair's_order": {"agree": 45, "disagree": 0}}, "all methods": {"on_each_member's_sign": {"agree": 10, "disagree": 0}, "on_each_pair's_order": {"agree": 45, "disagree": 0}}, "HSE06-D3(BJ) against r²SCAN+rVV10": {"on_each_member's_sign": {"agree": 10, "disagree": 0}, "on_each_pair's_order": {"agree": 45, "disagree": 0}, "mean_difference": 0.105, "mean_absolute_difference_as_percent_of_the_mean_size": 2.8, "mean_absolute_difference_in_changes_between_members_as_percent_of_their_mean_size": 6.0}, "rev-vdW-DF2 against r²SCAN+rVV10": {"on_each_member's_sign": {"agree": 10, "disagree": 0}, "on_each_pair's_order": {"agree": 45, "disagree": 0}, "mean_difference": -0.403, "mean_absolute_difference_as_percent_of_the_mean_size": 9.9, "mean_absolute_difference_in_changes_between_members_as_percent_of_their_mean_size": 12.8}, "ωB97M-V against r²SCAN+rVV10": {"on_each_member's_sign": {"agree": 10, "disagree": 0}, "on_each_pair's_order": {"agree": 45, "disagree": 0}, "mean_difference": -0.042, "mean_absolute_difference_as_percent_of_the_mean_size": 1.3, "mean_absolute_difference_in_changes_between_members_as_percent_of_their_mean_size": 4.1}, "RPBE against r²SCAN+rVV10": {"on_each_member's_sign": {"agree": 10, "disagree": 0}, "on_each_pair's_order": {"agree": 45, "disagree": 0}, "mean_difference": -1.3, "mean_absolute_difference_as_percent_of_the_mean_size": 32.0, "mean_absolute_difference_in_changes_between_members_as_percent_of_their_mean_size": 19.0}}}, {"quantity": "the energy of the whole removal from the bulk crystal, in eV", "methods_and_checks": ["A model of a step in thermal atomic layer etching. Materials and reagents are varied systematically, so this pair needn't be a known or workable etch. Each value is the energy of its equation's right side less the left, so a large positive one is a very unfavourable step. What isn't in square brackets is a gas. Each gas is the one written molecule, though some would condense or form dimers, as those of Al and Ga do strongly. Plane-wave PAW DFT, with no zero-point terms. Learned potentials proposed the structures, r²SCAN+rVV10 converged them, and any other method is a single point on those. RPBE has no dispersion term, so can put a state that dispersion binds, as it does a large adsorbed molecule, far too high. This sort missed our check against the temperatures at which chlorosilanes and TiCl₄ begin to etch fluoride powders, which tests only an order. Over 17 cases, the energy of an atom's whole removal from one flat face in r²SCAN+rVV10 put 28 of 38 like pairs (74%) in the measured order, where the mark was 75% and chance gives 50%. Those cases rest on seven slabs, and no other ligand or sort of surface was tested. With two or more ligands on the atom, one search alone can miss a far lower form. "], "members": [{"member": "CH₃", "note": "[Zn's share of the crystal] + 2 CH₄ → Zn(CH₃)₂ + 2 HCl.", "r²SCAN+rVV10": 4.73, "HSE06-D3(BJ)": 4.69, "rev-vdW-DF2": 4.2, "RPBE": 3.36, "ωB97M-V": 4.62}, {"member": "C₂H₅", "note": "[Zn's share of the crystal] + 2 C₂H₆ → Zn(C₂H₅)₂ + 2 HCl.", "r²SCAN+rVV10": 4.96, "HSE06-D3(BJ)": 4.94, "rev-vdW-DF2": 4.42, "RPBE": 3.62, "ωB97M-V": 4.88}, {"member": "HCOO", "note": "[Zn's share of the crystal] + 2 HCOOH → Zn(HCOO)₂ + 2 HCl.", "r²SCAN+rVV10": 2.41, "HSE06-D3(BJ)": 2.56, "rev-vdW-DF2": 2.17, "RPBE": 1.49, "ωB97M-V": 2.41}, {"member": "I", "note": "[Zn's share of the crystal] + 2 HI → ZnI₂ + 2 HCl.", "r²SCAN+rVV10": 1.09, "HSE06-D3(BJ)": 1.02, "rev-vdW-DF2": 0.81, "RPBE": -0.08, "ωB97M-V": 1.04}, {"member": "Me₂amd", "note": "[Zn's share of the crystal] + 2 H(Me₂amd) → Zn(Me₂amd)₂ + 2 HCl.", "r²SCAN+rVV10": 2.85, "HSE06-D3(BJ)": 2.93, "rev-vdW-DF2": 2.57, "RPBE": 1.99, "ωB97M-V": 2.89}, {"member": "NMe₂", "note": "[Zn's share of the crystal] + 2 HNMe₂ → Zn(NMe₂)₂ + 2 HCl.", "r²SCAN+rVV10": 4.17, "HSE06-D3(BJ)": 4.25, "rev-vdW-DF2": 3.66, "RPBE": 3.02, "ωB97M-V": 4.18}, {"member": "OCH₃", "note": "[Zn's share of the crystal] + 2 CH₃OH → Zn(OCH₃)₂ + 2 HCl.", "r²SCAN+rVV10": 3.7, "HSE06-D3(BJ)": 3.84, "rev-vdW-DF2": 3.23, "RPBE": 2.49, "ωB97M-V": 3.74}, {"member": "OH", "note": "[Zn's share of the crystal] + 2 H₂O → Zn(OH)₂ + 2 HCl.", "r²SCAN+rVV10": 3.55, "HSE06-D3(BJ)": 3.67, "rev-vdW-DF2": 3.08, "RPBE": 2.29, "ωB97M-V": 3.55}, {"member": "acac", "note": "[Zn's share of the crystal] + 2 Hacac → Zn(acac)₂ + 2 HCl.", "r²SCAN+rVV10": 1.83, "HSE06-D3(BJ)": 1.97, "rev-vdW-DF2": 1.73, "RPBE": 1.13, "ωB97M-V": 1.76}, {"member": "tfac", "note": "[Zn's share of the crystal] + 2 Htfac → Zn(tfac)₂ + 2 HCl.", "r²SCAN+rVV10": 1.76, "HSE06-D3(BJ)": 1.9, "rev-vdW-DF2": 1.67, "RPBE": 1.09, "ωB97M-V": 1.69}], "agreement": {"margin": 0.03, "all methods but RPBE": {"on_each_member's_sign": {"agree": 10, "disagree": 0}, "on_each_pair's_order": {"agree": 45, "disagree": 0}}, "all methods": {"on_each_member's_sign": {"agree": 9, "disagree": 1}, "on_each_pair's_order": {"agree": 45, "disagree": 0}}, "HSE06-D3(BJ) against r²SCAN+rVV10": {"on_each_member's_sign": {"agree": 10, "disagree": 0}, "on_each_pair's_order": {"agree": 45, "disagree": 0}, "mean_difference": 0.072, "mean_absolute_difference_as_percent_of_the_mean_size": 3.2, "mean_absolute_difference_in_changes_between_members_as_percent_of_their_mean_size": 5.9}, "rev-vdW-DF2 against r²SCAN+rVV10": {"on_each_member's_sign": {"agree": 10, "disagree": 0}, "on_each_pair's_order": {"agree": 45, "disagree": 0}, "mean_difference": -0.351, "mean_absolute_difference_as_percent_of_the_mean_size": 11.3, "mean_absolute_difference_in_changes_between_members_as_percent_of_their_mean_size": 12.8}, "ωB97M-V against r²SCAN+rVV10": {"on_each_member's_sign": {"agree": 10, "disagree": 0}, "on_each_pair's_order": {"agree": 45, "disagree": 0}, "mean_difference": -0.029, "mean_absolute_difference_as_percent_of_the_mean_size": 1.5, "mean_absolute_difference_in_changes_between_members_as_percent_of_their_mean_size": 4.0}, "RPBE against r²SCAN+rVV10": {"on_each_member's_sign": {"agree": 9, "disagree": 1}, "on_each_pair's_order": {"agree": 45, "disagree": 0}, "mean_difference": -1.06, "mean_absolute_difference_as_percent_of_the_mean_size": 34.3, "mean_absolute_difference_in_changes_between_members_as_percent_of_their_mean_size": 19.0}}}]}